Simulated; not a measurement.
{"formula": "YbF2", "space_group": "P4_2/mnm", "property": "Bader charges", "method": {"name": "r²SCAN, with Bader's analysis of the density", "program": "our DFT code", "known_error": "In our tests on over 100 crystals, our DFT code's and VASP's mean charges of an element differed by 0.01 e in the median, and by about 0.3 e at most, in perchlorates, where our DFT code's match a calculation with all the electrons."}, "notes": ["A Bader charge is not an oxidation state: in a salt it's usually smaller, and in an alloy it also counts how the atoms share the space.", "Our own script averages the atoms' charges, and gives any maximum of the density on a bond between two like atoms of a non-metal or metalloid to those atoms.", "Electrons between the atoms, as in an electride, count as an atom's unless the density has a maximum there.", "The values leave out spin–orbit coupling.", "The remaining notes are on the crystal's structure and ground state.", "r²SCAN binds trivalent Yb too weakly, by about 0.6 eV for each Yb atom beyond its usual error, and divalent YbCl₂ by 0.4, in our tests against measurement.", "r²SCAN can give a metal moments that are too large, or that the real one lacks, and can choose the wrong order."], "caution": "The crystal's structure or ground state is in some doubt; see the notes after the results.", "values": {"mean_charges_e": {"Yb": 1.74, "F": -0.87}, "mean_basin_volumes_Å3": {"Yb": 15.8, "F": 17.4}}, "structure": {"cell": {"a": 5.262, "c": 3.657}, "sites": [["Yb", "2a", 0, 0, 0], ["F", "4f", 0.3082, 0.3082, 0]], "relaxed_in": "r²SCAN", "starting_structure": "a calculated one from the Alexandria database"}, "ground_state": {"method": "r²SCAN", "program": "our DFT code", "energy_above_hull_meV_per_atom": 102, "magnetic_order": "ferromagnetic", "kind_of_order_is_decided_in_this_method": false}, "notes_on_the_results": {"notes": ["The remaining notes are on the crystal's structure and ground state.", "The crystal lies 102 meV per atom above another structure of this formula, one built by analogy with a form of CaF₂, in space group Fm-3m.", "The magnetic order is undecided, since no order with opposed spins was tried.", "r²SCAN puts ytterbium's filled 4f states too high, which often closes a gap, and then makes its magnetic order unreliable. In that functional the crystal's electrons nearly fill whole bands, so the real one may well be a semiconductor.", "Spin–orbit coupling takes the ground state's density of states at the Fermi level from 0.84 to 1.53 per eV per atom. So large a change may come from a sharp peak, and is then unreliable.", "Its moment on Yb probably comes from its 4f states lying too high, since divalent Yb has none."]}, "run_times": {"this_property": ["Our DFT code, r²SCAN single point with Bader charges (6 atoms, 882 k-points, spin-polarised): 30 s on 4 vCPUs (AMD EPYC)."]}}